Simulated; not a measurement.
{"formula": "BN", "space_group": "F-43m", "property": "the optical frequencies, with the atoms that move in each", "method": {"name": "lattice dynamics at Γ, starting from the crystal as relaxed in PBE+D3", "program": "our DFT code", "run_in": "PBE+D3", "as_run": ["Our DFT code calculated the vibrations at Γ by perturbation theory in PBE+D3, for the relaxed crystal."], "in_general": "The harmonic frequencies at the zone centre of the primitive cell are calculated in the ground state's own method and magnetic order, for a metal or an insulator. They leave out the longitudinal shift, anharmonicity and the rest of the zone, so they can't show that a crystal is stable. Against 15 or more crystals' measurements, r²SCAN's and HSE06's highest frequency was typically 2 or 3% off, more if soft. Our DFT code gives the force constants, or VASP the forces on displaced atoms, from which our own scripts take them. The scripts impose the crystal's symmetry and the acoustic sum rule, and find the modes."}, "notes": ["Our DFT code calculated the vibrations at Γ by perturbation theory in PBE+D3, for the relaxed crystal."], "structure": {"cell": {"a": 3.607}, "sites": [["B", "4a", 0, 0, 0], ["N", "4c", 0.25, 0.25, 0.25]], "relaxed_in": "PBE+D3", "starting_structure": "a measured one from the Crystallography Open Database"}, "values": {"lowest_optical_vibration_at_Γ_in_cm⁻¹": 1046, "highest_vibration_at_Γ_without_the_longitudinal_shift_in_cm⁻¹": 1046}, "notes_on_the_results": {"notes": ["Optical vibrations at Γ in cm⁻¹: 1046 (×3). Its kinetic energy is 56% B and 44% N. In a polar crystal these are the transverse frequencies.", "Each element's frequency in cm⁻¹, if one of its atoms moved in every primitive cell, all in step, with the other atoms held, as a root mean square over sites and directions: B 786 and N 691. That leaves out the forces between an atom and its own copies, the nearest 2.6 Å away, so an atom that moved alone could be far faster. The root mean square of all the frequencies at Γ, with the three acoustic ones as zero, is 740 cm⁻¹."]}, "run_times": {"this_calculation": ["Our DFT code, PBE+D3 DFPT Γ-point phonons with their ground state (2 atoms, 9×9×9 k-mesh): 2 s on 4 vCPUs (Intel Xeon)."]}}